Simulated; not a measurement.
{"formula": "K7O2I3", "space_group": "Cmmm", "property": "spin–orbit splittings at the band edges", "method": {"name": "r²SCAN with spin–orbit coupling", "program": "dft", "known_error": "In our tests on 11 semiconductors with no atom heavier than tellurium, r²SCAN's split-off energies were typically 5% under the measured ones (in Carrier and Wei, arXiv:cond-mat/0403409), while its gaps are usually too narrow, and its spin splittings have had only one test against measurement (Sakano et al., arXiv:1205.3005)."}, "notes": ["The bands, and so the gap, were made self-consistent with spin–orbit coupling, with no atom moved.", "The crystal has an inversion, which with time reversal keeps every level twofold, so no band's spins are split.", "Coordinates of k are in the reciprocal axes of the conventional cell.", "The remaining notes are on the crystal's structure and ground state.", "The gap in r²SCAN+rVV10 is typically 20 to 30% too narrow, by our tests."], "caution": "The crystal's structure or ground state is in some doubt; see the notes after the results.", "structure": {"cell": {"a": 5.296, "b": 27.196, "c": 5.172}, "sites": [["K", "2a", 0, 0, 0], ["K", "4i", 0, 0.1901, 0], ["K", "4i", 0, 0.4042, 0], ["K", "4j", 0, 0.0962, 0.5], ["O", "4i", 0, 0.0974, 0], ["I", "2c", 0.5, 0, 0.5], ["I", "4j", 0, 0.3121, 0.5]], "relaxed_in": "r²SCAN+rVV10", "starting_structure": "a calculated one from the Alexandria database"}, "values": {"r²SCAN_gap_without_the_coupling_eV": 1.65, "r²SCAN_gap_with_the_coupling_eV": 1.65, "valence_top_at": "zone-boundary point k = (0, 1, 0)", "conduction_bottom_at": "Γ", "valence_spin_splitting_meV": 0, "valence_spin_splitting_coefficient_α_eV_Å": 0, "conduction_spin_splitting_meV": 0, "conduction_spin_splitting_coefficient_α_eV_Å": 0}, "ground_state": {"method": "r²SCAN+rVV10", "program": "dft", "energy_above_hull_meV_per_atom": 14, "magnetic_order": "none"}, "notes_on_the_results": {"notes": ["Without the coupling, neither edge is a threefold level that lies clear of the other bands, so no split-off energy is given.", "The remaining notes are on the crystal's structure and ground state.", "The crystal's strongest bonds, judged by their lengths, formed layers before its relaxation, and now form a three-dimensional network."]}, "run_times": {"this_property": ["r²SCAN single point, 2 runs (12 atoms): 24 s (36 k-points) and 38 s (100 k-points) on 4 vCPUs (Intel Xeon).", "r²SCAN single point with band energies, 2 runs (12 atoms, 36 k-points): 21 s (bands at 8 k-points) and 30 s (bands at 45 k-points) on 4 vCPUs (Intel Xeon).", "r²SCAN+SOC single point with band energies (12 atoms, 36 k-points, with a search for the band edges over many further k-points): 12 s on 16 vCPUs (Intel Xeon).", "Together these used 11 vCPU-minutes."]}}